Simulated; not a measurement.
{"formula": "SrRuPdAs2", "space_group": "I-4m2", "property": "Bader charges", "method": {"name": "r²SCAN, with Bader's analysis of the density", "program": "our DFT code", "known_error": "In our tests on over 100 crystals, our DFT code's and VASP's mean charges of an element differed by 0.01 e in the median, and by about 0.3 e at most, in perchlorates, where our DFT code's match a calculation with all the electrons."}, "notes": ["A Bader charge is not an oxidation state: in a salt it's usually smaller, and in an alloy it also counts how the atoms share the space.", "Our own script averages the atoms' charges, and gives any maximum of the density on a bond between two like atoms of a non-metal or metalloid to those atoms.", "Electrons between the atoms, as in an electride, count as an atom's unless the density has a maximum there."], "caution": "The crystal's structure or ground state is in some doubt; see the notes after the results.", "structure": {"cell": {"a": 4.067, "c": 12.284}, "sites": [["Sr", "2a", 0, 0, 0], ["Ru", "2c", 0, 0.5, 0.25], ["Pd", "2d", 0, 0.5, 0.75], ["As", "4e", 0, 0, 0.364]], "relaxed_in": "r²SCAN", "starting_structure": "a calculated one from the Alexandria database"}, "values": {"mean_charges_e": {"Sr": 1.43, "Ru": -0.11, "Pd": -0.3, "As": -0.51}, "mean_basin_volumes_Å3": {"Sr": 19.3, "Ru": 18.6, "Pd": 18.2, "As": 22.8}}, "ground_state": {"method": "r²SCAN", "program": "our DFT code", "energy_above_hull_meV_per_atom": 99, "magnetic_order": "ferromagnetic", "kind_of_order_is_decided_in_this_method": false}, "notes_on_the_results": {"notes": ["The remaining notes are on the crystal's structure and ground state.", "The magnetic order is undecided, since the lowest states are too close to rank with confidence. DFT often gives a metal weak moments that the real one lacks, so this one's may not be real."]}, "run_times": {"this_property": ["Our DFT code, r²SCAN single point with Bader charges (5 atoms, 864 k-points, spin-polarised): 2.3 min on 4 vCPUs (Intel Xeon)."]}}